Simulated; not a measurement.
{"formula": "TiNi6Sn", "space_group": "P4/mmm", "property": "relaxed structure and formation energy", "method": {"name": "r²SCAN", "program": "dft", "known_error": "On alloys and other crystals with few anions or none in our tests, it missed measured formation enthalpies by 0.05 eV per atom and volumes by 1.5% on average. Its competing phases and elements may have used any of our builds. Put on one zero, their energies agreed within 0.13 meV per atom in nine of ten, but about one magnetic run in fifty ended in another state."}, "notes": ["A learned potential took the relaxation's first steps, and DFT finished it. No distortion of lower symmetry was looked for, except any that an order of spins or orbitals brings, so the crystal may be unstable against one.", "The values with spin–orbit coupling rest on a further run, with no atom moved. All the others leave it out.", "The hull is built from a list of measured and predicted phases of these elements, in the same method. Most of those were relaxed by a learned potential and then loosely by DFT, which in a few left the potential's cell as it was.", "In our tests the cohesive energies of 22 transition metals missed by 0.4 eV per atom on average, and a compound carries its elements' errors in proportion.", "The states at the Fermi level are averaged over about 0.1 eV.", "A label such as Ni1 counts that element's sites, in the structure's order.", "The formation energy is relative to ω-Ti (lower in r²SCAN than its usual form), ferromagnetic fcc Ni and grey Sn.", "Our list of phases has no other structure of this formula, so none was compared.", "r²SCAN puts grey tin, the reference for Sn, about 0.1 eV per atom too far below white tin, the metal (against the real difference in Mehl et al., arXiv:2010.07168). So a metal's formation energy can be about 0.1 eV too high for each Sn atom, as our fit to measured intermetallics also finds, with a wide scatter. That changes its energy above the hull only where elemental Sn is a competing phase."], "values": {"formation_energy_eV_per_atom": -0.296, "energy_above_hull_meV_per_atom": 4, "cohesive_energy_eV_per_atom": 4.78, "band_gap_eV": 0.0, "states_at_fermi_level_per_eV_per_atom": 0.29, "unenhanced_sommerfeld_coefficient_mJ_per_K2_per_mol_of_atoms": 0.69, "density_g_per_cm3": 9.0, "volume_Å3_per_atom": 11.96, "magnetic_order": "none", "formation_energy_with_spin_orbit_eV_per_atom": -0.296, "band_gap_with_spin_orbit_eV": 0.0, "states_at_fermi_level_with_spin_orbit_per_eV_per_atom": 0.3, "dimensions_of_bonding": 3, "is_polar": false, "nearest_neighbours_Å": {"Ni–Ni": 2.51, "Ti–Ni": 2.51, "Ni–Sn": 2.57}, "neighbours": {"Ti": "12 Ni (8 at 2.51 and 4 at 2.57 Å) [cuboctahedron]", "Ni1": "8 Ni at 2.51 Å and 4 Ti at 2.57 Å [cuboctahedron]", "Ni2": "4 Sn at 2.57 Å and 8 Ni at 2.62 Å [cuboctahedron]", "Ni3": "2 Ti at 2.51 Å, 8 Ni (2 at 2.51, 4 at 2.57 and 2 at 2.62 Å) and 2 Sn at 2.62 Å [cuboctahedron]", "Sn": "12 Ni (4 at 2.57 and 8 at 2.62 Å) [cuboctahedron]"}, "shortest_distances_of_other_pairs_Å": {"Ti–Sn": 3.61, "Ti–Ti": 3.64, "Sn–Sn": 3.64}, "lowest_mixture_of_other_formulas": [{"formula": "TiNi3", "space_group": "P6_3/mmc", "share_of_atoms": 0.5, "formation_energy_eV_per_atom": -0.465, "structure_is_from": "the Materials Project"}, {"formula": "Ni3Sn2", "space_group": "Pnma", "share_of_atoms": 0.312, "formation_energy_eV_per_atom": -0.215, "structure_is_from": "the Materials Project"}, {"formula": "Ni", "share_of_atoms": 0.188}], "energy_above_that_mixture_meV_per_atom": 4}, "structure": {"cell": {"a": 3.639, "c": 7.224}, "sites": [["Ti", "1a", 0, 0, 0], ["Ni", "1c", 0.5, 0.5, 0], ["Ni", "1d", 0.5, 0.5, 0.5], ["Ni", "4i", 0, 0.5, 0.2396], ["Sn", "1b", 0, 0, 0.5]], "relaxed_in": "r²SCAN", "before_relaxation": {"source": "a guess, made by putting other elements into a structure that a learned potential had relaxed, and scaling its cell", "space_group": "P4/mmm", "cell": {"a": 3.664, "c": 7.279}, "sites": [["Ti", "1a", 0, 0, 0], ["Ni", "1c", 0.5, 0.5, 0], ["Ni", "1d", 0.5, 0.5, 0.5], ["Ni", "4i", 0, 0.5, 0.2519], ["Sn", "1b", 0, 0, 0.5]]}}, "notes_on_the_results": {"notes": ["No lower state came from starting with parallel spins.", "Its electrons could fill whole bands, but these overlap the next by at least 0.98 eV."]}, "run_times": {"relaxation_and_ground_state": ["The learned potential PET-OMat, first guess at the structure, which DFT may not use (8 atoms): 9 s on 4 vCPUs (Intel Xeon).", "r²SCAN single point, 5 runs (8 atoms): from 8 s (384 k-points, light settings) to 18 s (384 k-points, spin-polarised, light settings) on 4 vCPUs (Intel Xeon), summing to 72 s.", "r²SCAN relaxation (8 atoms, 384 k-points, 5 steps): 19 s on 4 vCPUs (Intel Xeon).", "r²SCAN single point with band energies (8 atoms, 486 k-points, bands at 214 k-points): 32 s on 4 vCPUs (Intel Xeon).", "r²SCAN single point with density of states (8 atoms, 216 k-points, 1,728-point k-mesh for the density of states): 20 s on 4 vCPUs (Intel Xeon).", "r²SCAN+SOC single point with density of states (8 atoms, 216 k-points, 1,728-point k-mesh for the density of states): 34 s on 16 vCPUs (Intel Xeon).", "Together these used 19 vCPU-minutes."]}}